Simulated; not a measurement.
{"formula": "GdCrO4", "space_group": "I4_122", "property": "phonon spectrum", "method": {"name": "harmonic phonons by finite displacements in r²SCAN+U", "program": "The DFT code for the forces and phonopy 4.13 for the dynamical matrices, with our own scripts for the force constants, their interpolation and the sums", "known_error": "In our tests of r²SCAN on magnetic insulators, mostly with a U, the highest optical frequency at Γ, without any longitudinal shift, was typically 1% from the measured one and at worst 35% (17 crystals), and the entropy, which lacks the spins' part, up to 22% too low (4). Those tests had phonopy's usual interpolation, and not this one, which hasn't been tested against measurement. It's least sure for the softest sound waves, which it can make too stiff or too soft, and so for the displacements, above all in layers, chains or molecules."}, "notes": ["The force constants are from frozen waves at 4 distinct wavevectors, on a superlattice that is at least 11 Å across.", "The LO–TO splitting is from Born charges and ε∞ found by perturbation theory with PBEsol+U, on the crystal as relaxed in PBEsol+U, with a U of 2.8 eV on Cr, so the longitudinal modes and the highest frequency are less sure than the rest.", "The sums over the modes are given whether or not the crystal survives to each temperature, and leave out anharmonicity, thermal expansion and the spins' part.", "An instability between the calculated wavevectors could be missed, as could a weak one to a uniform strain.", "The Debye temperature is that of a Debye spectrum with the same mean frequency, and can lie far from the usual one, which rests on the sound waves.", "Wavevectors q are in the reciprocal axes of the conventional cell.", "The remaining notes are on the crystal's structure and ground state.", "In our tests on oxides, the gap in r²SCAN with a U missed measured ones by 0.5 eV on average, and was about as often too wide as too narrow.", "r²SCAN+U can choose the wrong magnetic order, or give one to a crystal that really has none.", "With a U, an order of the d orbitals can distort a crystal far more than it really does."], "caution": "Some of these results are doubtful; see the notes after them.", "structure": {"cell": {"a": 7.195, "c": 6.306}, "sites": [["Gd", "4a", 0, 0, 0], ["Cr", "4b", 0, 0, 0.5], ["O", "16g", 0.0051, 0.6812, 0.9217]], "relaxed_in": "r²SCAN+U (U = 1 eV on Cr)", "starting_structure": "a measured one from the Crystallography Open Database"}, "values": {"has_imaginary_modes": false, "highest_frequency_cm-1": 929, "optical_frequencies_at_gamma_cm-1": [85, 110, 110, 122, 152, 152, 172, 172, 173, 197, 240, 240, 245, 249, 270, 270, 296, 296, 314, 375, 378, 378, 395, 422, 439, 750, 750, 785, 785, 799, 846, 846, 884], "frequencies_at_zone_boundary_cm-1": {"q = (0, 0, 1)": [44, 48, 97, 97, 113, 131, 157, 159, 172, 172, 176, 177, 227, 227, 253, 254, 259, 269, 270, 270, 283, 306, 358, 370, 399, 399, 414, 414, 720, 790, 804, 804, 819, 870, 870, 872], "q = (1/2, 0, 1/2)": [66, 95, 104, 113, 119, 132, 135, 155, 165, 169, 182, 186, 223, 241, 243, 249, 264, 271, 285, 292, 313, 322, 344, 353, 379, 396, 415, 455, 744, 762, 785, 794, 823, 828, 866, 929], "q = (1/2, 1/2, 0)": [79, 81, 106, 107, 127, 135, 144, 149, 160, 161, 175, 177, 213, 216, 237, 250, 259, 260, 282, 292, 321, 336, 339, 339, 408, 416, 416, 422, 750, 792, 795, 800, 808, 848, 854, 907]}, "dispersion_cm-1": {"(ζ, 0, 0)": {"ζ = 0": [0, 0, 0, 85, 110, 111, 122, 152, 152, 172, 173, 197, 206, 240, 241, 245, 249, 270, 284, 296, 298, 314, 375, 378, 380, 395, 422, 439, 750, 785, 785, 799, 804, 846, 880, 884], "ζ = 1/2*": [36, 65, 102, 114, 121, 122, 130, 149, 165, 166, 172, 188, 209, 231, 242, 244, 257, 263, 274, 294, 300, 333, 335, 371, 395, 408, 421, 425, 745, 788, 793, 804, 814, 843, 861, 900], "ζ = 1": [44, 48, 97, 97, 113, 131, 157, 159, 172, 172, 176, 177, 227, 227, 253, 254, 259, 269, 270, 270, 283, 306, 358, 370, 399, 399, 414, 414, 720, 790, 804, 804, 819, 870, 870, 872]}, "(ζ, ζ, 0)": {"ζ = 0": [0, 0, 0, 85, 110, 111, 122, 152, 152, 172, 173, 197, 206, 240, 241, 245, 249, 270, 284, 296, 298, 314, 375, 378, 380, 395, 422, 439, 750, 785, 785, 799, 804, 846, 880, 884], "ζ = 1/4*": [47, 58, 81, 105, 112, 117, 126, 153, 159, 169, 170, 198, 202, 233, 239, 242, 256, 272, 276, 302, 304, 315, 358, 365, 389, 408, 420, 434, 750, 784, 789, 797, 822, 847, 851, 903], "ζ = 1/2": [79, 81, 106, 107, 127, 135, 144, 149, 160, 161, 175, 177, 213, 216, 237, 250, 259, 260, 282, 292, 321, 336, 339, 339, 408, 416, 416, 422, 750, 792, 795, 800, 808, 848, 854, 907]}, "(0, 0, ζ)": {"ζ = 0": [0, 0, 0, 85, 110, 110, 122, 152, 152, 172, 172, 174, 240, 240, 245, 249, 270, 270, 293, 296, 296, 314, 375, 378, 378, 413, 422, 439, 750, 750, 785, 799, 846, 846, 883, 884], "ζ = 1/2*": [67, 68, 91, 93, 110, 137, 141, 144, 161, 181, 183, 190, 213, 244, 248, 254, 255, 283, 292, 297, 306, 317, 339, 351, 365, 399, 415, 461, 742, 766, 773, 816, 819, 839, 853, 929], "ζ = 1": [44, 48, 97, 97, 113, 131, 157, 159, 172, 172, 176, 177, 227, 227, 253, 254, 259, 269, 270, 270, 283, 306, 358, 370, 399, 399, 414, 414, 720, 790, 804, 804, 819, 870, 870, 872]}}, "density_of_states": {"bin_width_cm-1": 50, "percent_of_modes": [1, 6, 14, 13, 9, 13, 7, 7, 7, 1, 0, 0, 0, 0, 2, 8, 7, 3, 3]}, "mean_frequency_cm-1": 365, "mean_frequency_by_element_cm-1": {"Gd": 131, "Cr": 401, "O": 415}, "debye_temperature_of_the_mean_frequency_K": 701, "widest_gap_cm-1": 258, "branch_groups": [{"branches": 28, "range_cm-1": [0, 462], "kinetic_energy_percent": {"O": 63, "Gd": 21, "Cr": 15}}, {"branches": 8, "range_cm-1": [720, 929], "kinetic_energy_percent": {"O": 79, "Cr": 21}}], "zero_point_energy_meV_per_atom": 67.9, "vibrational_free_energy_meV_per_atom": {"50 K": 68, "100 K": 66, "200 K": 56, "298 K": 38, "600 K": -53, "1000 K": -228}, "vibrational_entropy_J_per_K_mol_atoms": {"50 K": 1.4, "100 K": 5.5, "200 K": 14.1, "298 K": 21.0, "600 K": 35.8, "1000 K": 47.8}, "isochoric_heat_capacity_J_per_K_mol_atoms": {"50 K": 3.3, "100 K": 9.0, "200 K": 15.6, "298 K": 18.9, "600 K": 22.9, "1000 K": 24.1}, "isochoric_specific_heat_at_298_K_J_per_g_K": 0.415, "mean_on_site_force_constant_N_per_m": {"Gd": 195, "Cr": 725, "O": 224}, "rms_displacement_along_one_axis_at_298_K_Å": {"Gd": 0.07, "Cr": 0.068, "O": 0.098}, "rms_displacement_along_one_axis_at_0_K_Å": {"Gd": 0.031, "Cr": 0.037, "O": 0.061}, "rms_displacement_by_axis_at_298_K_Å": {"Gd": {"c": 0.062, "perpendicular to c": 0.074}, "Cr": {"c": 0.058, "perpendicular to c": 0.073}, "O": {"c": 0.085, "perpendicular to c": 0.104}}}, "ground_state": {"method": "r²SCAN+U", "program": "dft", "energy_above_hull_meV_per_atom": 0, "magnetic_order": "ferromagnetic"}, "notes_on_the_results": {"notes": ["For the interpolation, each force constant, apart from the dipoles' part, which is summed by Ewald's method, is shared among its pair's periodic images, with weights that fall as the seventh power of their distance, and the shares are then adjusted to meet Born and Huang's conditions of rotational invariance and zero stress. That leaves the modes at the superlattice's own wavevectors as they were calculated.", "The optical frequencies at Γ are without the shift of the longitudinal modes, which takes none above the highest.", "The zone's boundary is listed only where a wave doubles the cell. The softest mode there has 64% of its kinetic energy on Gd, 18% on O and 18% on Cr, and moves the atoms mostly perpendicular to c.", "The forces are those of its calculated ferromagnetic order at 0 K.", "Its d or f orbitals are ordered, and how its modes split depends on which of their states the search found.", "The dispersion's lines are in the reciprocal axes of the conventional cell, and run from Γ up to the wave that doubles the primitive cell. A point with * is interpolated, which is least sure for the lowest branches, and can make a real mode imaginary, or an imaginary one real. At ζ = 0 the longitudinal modes have their shift for that direction.", "The remaining notes are on the crystal's structure and ground state.", "The crystal's structure is within 0.1 Å of space group I4_1/amd.", "The crystal's relaxation began in space group I4_1/amd with 12 atoms in the primitive cell, and didn't keep that symmetry.", "Learned potentials relaxed some other structures of this formula and put them higher, and DFT didn't calculate them, so one may still be lower."]}, "run_times": {"this_property": ["r²SCAN+U single point (12 atoms, 360 k-points, spin-polarised): 55 s on 4 vCPUs (AMD EPYC).", "r²SCAN+U single point, 43 runs (spin-polarised): from 51 s (12 atoms, 360 k-points) to 2.5 min (24 atoms, 180 k-points) on 16 vCPUs (AMD EPYC), summing to 77 min.", "PBEsol+U single point, 5 runs (12 atoms, spin-polarised): from 8 s (32 k-points, light settings) to 22 s (256 k-points) on 4 vCPUs (AMD EPYC), summing to 59 s.", "PBEsol+U search for the lowest filling of the orbitals, 2 runs (12 atoms, 3×3×3 k-mesh, spin-polarised, light settings): 10 s to 1.7 min each on 4 vCPUs (AMD EPYC).", "PBEsol+U relaxation (12 atoms, 5×5×5 k-mesh, spin-polarised, 8 steps): 36 s on 4 vCPUs (AMD EPYC).", "PBEsol+U relaxation (12 atoms, 256 k-points, spin-polarised, 2 steps): 15 s on 16 vCPUs (AMD EPYC).", "PBEsol+U single point with band energies (12 atoms, 256 k-points, bands at 97 k-points, spin-polarised): 15 s on 16 vCPUs (AMD EPYC).", "PBEsol+U single point with band energies, 2 runs (12 atoms, 256 k-points, spin-polarised): 31 s (bands at 36 k-points) and 32 s (bands at 20 k-points) on 4 vCPUs (AMD EPYC).", "PBEsol+U DFPT permittivity and Born charges with their ground state (12 atoms, 256 k-points, further k-points of its own for the field's response, spin-polarised): 56 s on 16 vCPUs (AMD EPYC).", "phonopy, phonon spectrum and thermal properties from given force constants (12 atoms): 4 s on 4 vCPUs (AMD EPYC).", "phonopy, phonon spectrum and thermal properties from given force constants (12 atoms): 28 s on 1 vCPU (Intel Xeon).", "phonopy, phonon density of states from given force constants (12 atoms): 12 s on 1 vCPU (Intel Xeon).", "phonopy, phonon dispersion from given force constants (12 atoms): 1 s on 1 vCPU (Intel Xeon).", "Together these used 21 vCPU-hours."]}}